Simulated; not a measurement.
{"series": "Cu(hfac)(cod)* → Cu(hfac)* + cod* (cod is 1,5-cyclooctadiene, C8H12) (hfac is hexafluoroacetylacetonate, C5HO2F6), on the clean faces of conductors", "what_changes": "the face", "about": "These values are gathered from the members' own records, and the series may have further members that aren't given here. A pair of members is compared in the methods that have both. The methods disagree on it if two put it in opposite orders, each by more than any stated margin, and it's otherwise too close to tell if one is within that margin. Signs are counted likewise. A percentage is null where the mean size is within the margin. Agreement between methods doesn't show that they're right.", "quantities": [{"quantity": "the reaction's energy, in eV", "methods_and_checks": ["Plane-wave PAW DFT. rev-vdW-DF2 made the structures and vibrations, from starts that learned potentials proposed, and r²SCAN+rVV10, optB88-vdW and RPBE are single points on those structures. optB88-vdW is close kin to rev-vdW-DF2, so their agreement shows little, and RPBE has no dispersion, so it binds large fragments too weakly. A star marks what is adsorbed. Each fragment is alone in its cell on a clean face, where a film that grows is crowded and rough. Energies are electronic, with no zero-point energy unless they say so. Against 9 binding energies of H, O and small molecules on Ru, Rh and Ir, derived from measurements, the mean absolute error was 0.33 eV (29% of the mean size) in rev-vdW-DF2, 0.49 (43%) in r²SCAN+rVV10, 0.33 (29%) in optB88-vdW and 0.29 (25%) in RPBE. In rev-vdW-DF2, all of them were too strong. RPBE's error is mostly that of NH₃ and two alkanes, which it binds too weakly or not at all. In rev-vdW-DF2, 7 differences between them of over 0.2 eV (0.61 on average) were 25% off, and 100% had the right sign. So rev-vdW-DF2 missed our pass mark (0.2 eV and 25%, with differences under 50% off and 85% right in sign). Trends between faces are barely tested. No measured case had a halogen, a precursor or a large ligand, or was on Mo or a compound. In all 26 whole reactions that were checked against tabulated enthalpies (of metal halides, carbonyls and RuO₄), all four methods put the way from the gaseous precursor to the film too far uphill, by a mean 1.6 to 1.9 eV a molecule (47% to 57% of the mean size). Their spread doesn't show this error, and how it's shared among the steps is unknown."], "members": [{"member": "Cu(111)", "note": "Cu(hfac)(cod)* is taken as it lands from the gas, with no full bond from its Cu to the slab. A form with one may be much lower, and may be the one in which it lands on another face.", "rev-vdW-DF2": 0.12, "r²SCAN+rVV10": 0.09, "optB88-vdW": 0.18, "RPBE": -0.16}, {"member": "η₂-CuAl(001)", "note": "Cu(hfac)(cod)* is taken as it lands from the gas, with no full bond from its Cu to the slab. A form with one may be much lower, and may be the one in which it lands on another face. ", "rev-vdW-DF2": -0.75, "r²SCAN+rVV10": -0.55, "optB88-vdW": -0.78, "RPBE": -0.61}, {"member": "θ-CuAl₂(001)", "rev-vdW-DF2": -1.02, "r²SCAN+rVV10": -1.23, "optB88-vdW": -0.97, "RPBE": -1.21}, {"member": "θ-CuAl₂(101)", "rev-vdW-DF2": -0.25, "r²SCAN+rVV10": -0.28, "optB88-vdW": -0.14, "RPBE": -0.52}], "agreement": {"margin": 0.05, "all methods but RPBE": {"on_each_member's_sign": {"agree": 4, "disagree": 0}, "on_each_pair's_order": {"agree": 6, "disagree": 0}}, "all methods": {"on_each_member's_sign": {"agree": 3, "disagree": 1}, "on_each_pair's_order": {"agree": 6, "disagree": 0}}, "r²SCAN+rVV10 against rev-vdW-DF2": {"on_each_member's_sign": {"agree": 4, "disagree": 0}, "on_each_pair's_order": {"agree": 6, "disagree": 0}, "mean_difference": -0.0175, "mean_absolute_difference_as_percent_of_the_mean_size": 22.0, "mean_absolute_difference_in_changes_between_members_as_percent_of_their_mean_size": 31.4}, "optB88-vdW against rev-vdW-DF2": {"on_each_member's_sign": {"agree": 4, "disagree": 0}, "on_each_pair's_order": {"agree": 6, "disagree": 0}, "mean_difference": 0.0475, "mean_absolute_difference_as_percent_of_the_mean_size": 11.7, "mean_absolute_difference_in_changes_between_members_as_percent_of_their_mean_size": 11.0}, "RPBE against rev-vdW-DF2": {"on_each_member's_sign": {"agree": 3, "disagree": 1}, "on_each_pair's_order": {"agree": 6, "disagree": 0}, "mean_difference": -0.15, "mean_absolute_difference_as_percent_of_the_mean_size": 41.1, "mean_absolute_difference_in_changes_between_members_as_percent_of_their_mean_size": 34.2}}}, {"quantity": "the barrier, as the rise from the reactants to the highest of them, the top and the products, in eV", "methods_and_checks": ["Plane-wave PAW DFT. rev-vdW-DF2 made the structures and vibrations, from starts that learned potentials proposed, and r²SCAN+rVV10, optB88-vdW and RPBE are single points on those structures. optB88-vdW is close kin to rev-vdW-DF2, so their agreement shows little, and RPBE has no dispersion, so it binds large fragments too weakly. A star marks what is adsorbed. Each fragment is alone in its cell on a clean face, where a film that grows is crowded and rough. Energies are electronic, with no zero-point energy unless they say so. Against 15 barriers of small molecules on Ru, Rh, Ir and NiAl, derived from measurements (three are those of functionals that match molecular beams, one of them RPBE), the mean absolute error was 0.41 eV (46% of the mean size) in rev-vdW-DF2, 0.50 (55%) in r²SCAN+rVV10, 0.35 (39%) in optB88-vdW and 0.16 (18%) in RPBE. On average rev-vdW-DF2 put the 7 from the gas 0.56 eV (77%) too low, the 5 splittings on the surface 0.29 eV (31%) too low and the 3 recombinations 0.28 eV (22%) too high. In rev-vdW-DF2, 29 differences between them of over 0.2 eV (0.87 on average) were 58% off, and 86% had the right sign. So rev-vdW-DF2 missed our pass mark (0.2 eV and 25%, with differences under 50% off and 85% right in sign). RPBE met it. Trends between faces are barely tested. No measured case had a halogen, a precursor or a large ligand, or was on Mo or a silicide. In all 26 whole reactions that were checked against tabulated enthalpies (of metal halides, carbonyls and RuO₄), all four methods put the way from the gaseous precursor to the film too far uphill, by a mean 1.6 to 1.9 eV a molecule (47% to 57% of the mean size). Their spread doesn't show this error, and how it's shared among the steps is unknown."], "members": [{"member": "Cu(111)", "note": "On the lowest proposed path DFT couldn't converge this step's saddle, so the barrier is only an estimate, which may be too high or too low. Cu(hfac)(cod)* is taken as it lands from the gas, with no full bond from its Cu to the slab. A form with one may be much lower, and may be the one in which it lands on another face. ", "r²SCAN+rVV10": 0.2, "optB88-vdW": 0.21, "RPBE": 0.41}, {"member": "η₂-CuAl(001)", "note": "Cu(hfac)(cod)* is taken as it lands from the gas, with no full bond from its Cu to the slab. A form with one may be much lower, and may be the one in which it lands on another face. On PET-MAD the molecule broke as it landed in 25 of 112 tries, so it probably also has a faster way to split than this one.", "rev-vdW-DF2": 0.47, "r²SCAN+rVV10": 0.67, "optB88-vdW": 0.43, "RPBE": 0.52}, {"member": "θ-CuAl₂(001)", "note": "Further bonds part past its top. On PET-MAD the molecule broke as it landed in 19 of 112 tries, so it probably also has a faster way to split than this one.", "r²SCAN+rVV10": 0.89, "optB88-vdW": 0.75, "RPBE": 0.56}, {"member": "θ-CuAl₂(101)", "note": "On PET-MAD the molecule broke as it landed in 14 of 112 tries, so it probably also has a faster way to split than this one.", "r²SCAN+rVV10": 0.59, "optB88-vdW": 0.56, "RPBE": 0.22}]}]}